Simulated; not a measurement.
{"title": "Sb (adatom) + Si (top layer) → Sb (top layer) + Si (adatom), on Si(001)-2×1, with its path", "sort": "an adatom's exchange into the top layer", "process": "epitaxy on Si from the vapour, or its doping, pretreatment or contamination", "equation": "Sb (adatom) + Si (top layer) → Sb (top layer) + Si (adatom)", "surface": "Si(001)-2×1: rows of dimers, eight to a cell. It is clean. Before the step it holds one adatom, in the lowest place that was found outside the top layer. The displaced atom ends wherever the lowest path that was found leaves it, which needn't be its own lowest place.", "series": [{"series": "an adatom's exchange into the top layer, as the dopant changes (crystal: Si; face: (001)-2×1; cover: none)", "what_changes": "the dopant", "here": "Sb"}, {"series": "an adatom's exchange into the top layer, as the crystal changes (dopant: Sb; face: (001)-2×1; cover: none)", "what_changes": "the crystal", "here": "Si"}, {"series": "an adatom's exchange into the top layer, as the crystal changes (dopant: Sb; face: (001)-2×1; cover: none; strain: that of growth on Si)", "what_changes": "the crystal", "here": "Si"}, {"series": "an adatom's exchange into the top layer, as the strain changes (dopant: Sb; crystal: Si; face: (001)-2×1; cover: none)", "what_changes": "the strain", "here": "none"}, {"series": "an adatom's exchange into the top layer, as the top layers change (dopant: Sb; crystal: Si; face: (001)-2×1; cover: none)", "what_changes": "the top layers", "here": "the crystal's own"}], "method": {"slab": "The slab has 7 atomic layers, and was built at the bulk's r²SCAN+rVV10 lattice constants. Its lowest two layers are held, as is the underside's ending of H. The top's reconstruction and cover were chosen, and weren't tested against others. For this record DFT relaxed all but the 64 held atoms of the slab's 145 (Si₁₁₂SbH₃₂), in a periodic cell of 15.37 by 15.37 Å at 90° (2.36 nm²) that is 25 Å high.", "dft": "Plane-wave PAW DFT in our DFT code, with a cutoff of 510 eV (around which the plane waves fade out), the single k-point (0.25, 0.25), Gaussian smearing of 0.02 eV and a dipole correction. Structures were converged on r²SCAN+rVV10's own forces, to 0.03 eV/Å unless a doubt says otherwise, by our optimiser, in which a learned potential only chooses the next point. Each energy is then a single point with a search for lower electronic states, magnetic ones included. The values in HSE06-D3(BJ), rev-vdW-DF2 and RPBE are such single points on r²SCAN+rVV10's structures, and not those methods' own minima or saddles. RPBE has no dispersion term, so can put a state that dispersion binds, as it does a large adsorbed molecule, far too high.", "search": "Paths were searched with the potential PET-MAD (PET-MAD-S 1.6, learned from r²SCAN without spin), with D3(BJ) added. It relaxed 32 chains of images to 8 given ends, and found 30 paths, repeats included. 4 of the lowest paths were then tried in DFT. The record gives one that runs downhill from the gas if there is one, and otherwise the lowest, preferring those without side reactions. Each saddle has a negative curvature in DFT, and was followed down on both sides. A lower path, or another reaction altogether, may exist.", "zero_point_terms": "They are harmonic, from the vibrations of 5 atoms at and around the reacting bonds, with all the others held. Each is for r²SCAN+rVV10's own states, and needn't suit a method whose value is between others. ", "warnings": "The optimiser's points go through the program's interface for dynamics, which can warn of a trajectory's energy whenever the search jumps to an unrelated structure. A real change of electronic state at a given structure shows against its single point, and is then listed as a doubt."}, "known_errors": ["This sort of step hasn't been checked against measurements. Where 17 of our saddles' energies from the gas were set against experiments, mostly for small molecules on silicon and metals, r²SCAN+rVV10 was off by 0.38 eV on average (70% of their mean size), and too low in 16. On the same structures the error was 0.30 eV (55%) in rev-vdW-DF2, 0.28 eV (51%) in RPBE.", "In 94 random steps of this kind, a second search with two to four times the tries found a path more than 0.1 eV lower, or one with no barrier, in 6, where barriers averaged 1.0 eV. Six slower ones hadn't ended, and neither search can find a mechanism that wasn't among its routes.", "On our structures, mostly of non-metals, VASP's single points repeated 133 of r²SCAN+rVV10's barriers to 0.008 eV on average (1% of their mean size), and 159 reaction energies to 0.012 eV (1%). A finer k-mesh moved such values by under 0.01 eV on average (under 1%), and by 0.17 eV at most.", "Energies are electronic ones, extrapolated to no smearing, with no zero-point, thermal or entropy terms and no spin–orbit coupling. They hold for this slab and coverage, and the slab's size wasn't varied for this case."], "doubts": ["Some of these results are doubtful; see the notes after them."], "reacting_bonds": {"site_and_mechanism": "the Sb adatom takes a top Si atom's place, and pushes it out onto the surface"}, "outcome": "5 saddles were found on the path.", "values": [{"quantity": "barrier", "definition": "The energy of saddle 4 less that of the surface before the step. It's the path's largest rise from a minimum to a later saddle.", "eV": {"r²SCAN+rVV10": 1.24, "HSE06-D3(BJ)": 1.06, "rev-vdW-DF2": 0.98, "RPBE": 1.21}, "agreement": "The slab's 3 methods with dispersion span 0.26 eV, or 21% of r²SCAN+rVV10's value.", "zero_point_term_to_add_eV": {"r²SCAN+rVV10": -0.03}}, {"quantity": "reverse barrier", "definition": "The energy of saddle 4 less that of the path's end. It's the largest such rise on the way back from the path's end.", "eV": {"r²SCAN+rVV10": 1.53, "HSE06-D3(BJ)": 1.39, "rev-vdW-DF2": 1.26, "RPBE": 1.31}, "agreement": "The slab's 3 methods with dispersion span 0.27 eV, or 18% of r²SCAN+rVV10's value.", "zero_point_term_to_add_eV": {"r²SCAN+rVV10": -0.03}}, {"quantity": "reaction energy", "definition": "The energy of the path's end less that of the surface before the step. It's negative where the step releases energy. The product is the minimum in which this path ends, and may not be the lowest.", "eV": {"r²SCAN+rVV10": -0.29, "HSE06-D3(BJ)": -0.34, "rev-vdW-DF2": -0.28, "RPBE": -0.1}, "agreement": "The slab's 3 methods with dispersion agree on the sign, and span 0.06 eV, or 21% of r²SCAN+rVV10's value. RPBE, without dispersion, has the same sign as r²SCAN+rVV10.", "zero_point_term_to_add_eV": {"r²SCAN+rVV10": -0.01}}], "rate_constants": {"about": "log₁₀ of rates in s⁻¹ over one saddle at one site, by harmonic transition-state theory. Each takes its method's energies, and r²SCAN+rVV10's quantum vibrations of the atoms that the zero-point terms cover, with those under 50 cm⁻¹ raised to that. The spread is that of the methods with dispersion. It isn't the whole error, since tunnelling, other paths, anharmonic motion and the other atoms' entropy are left out. None is given where a barrier is too low for the theory, or from a molecule that the method binds by under 3kT. They haven't been checked against measurements, and aren't rates of growth or etching.", "tables": [{"of": "From the surface before the step over saddle 4.", "rates": [{"celsius": 400, "log10_per_second": {"r²SCAN+rVV10": 3.8, "HSE06-D3(BJ)": 5.2, "rev-vdW-DF2": 5.8, "RPBE": 4.1}, "spread_in_decades": 2.0}, {"celsius": 600, "log10_per_second": {"r²SCAN+rVV10": 5.9, "HSE06-D3(BJ)": 7.0, "rev-vdW-DF2": 7.4, "RPBE": 6.1}, "spread_in_decades": 1.5}, {"celsius": 800, "log10_per_second": {"r²SCAN+rVV10": 7.3, "HSE06-D3(BJ)": 8.1, "rev-vdW-DF2": 8.5, "RPBE": 7.4}, "spread_in_decades": 1.2}, {"celsius": 1000, "log10_per_second": {"r²SCAN+rVV10": 8.2, "HSE06-D3(BJ)": 8.9, "rev-vdW-DF2": 9.2, "RPBE": 8.3}, "spread_in_decades": 1.0}]}, {"of": "Backwards from the path's end over saddle 4. ", "rates": [{"celsius": 400, "log10_per_second": {"r²SCAN+rVV10": 1.9, "HSE06-D3(BJ)": 2.9, "rev-vdW-DF2": 4.0, "RPBE": 3.6}, "spread_in_decades": 2.1}, {"celsius": 600, "log10_per_second": {"r²SCAN+rVV10": 4.5, "HSE06-D3(BJ)": 5.3, "rev-vdW-DF2": 6.1, "RPBE": 5.8}, "spread_in_decades": 1.6}, {"celsius": 800, "log10_per_second": {"r²SCAN+rVV10": 6.2, "HSE06-D3(BJ)": 6.8, "rev-vdW-DF2": 7.5, "RPBE": 7.2}, "spread_in_decades": 1.3}, {"celsius": 1000, "log10_per_second": {"r²SCAN+rVV10": 7.3, "HSE06-D3(BJ)": 7.8, "rev-vdW-DF2": 8.4, "RPBE": 8.2}, "spread_in_decades": 1.1}]}]}, "notes": ["HSE06-D3(BJ)'s values are less sure, since the program warned of the surface before the step, saddle 1, saddle 2, saddle 3, saddle 4, saddle 5 and the path's end (dispersion reference change, gap may close)."], "states": {"about": "All of these are r²SCAN+rVV10's, unless a key names another method. An atom's number is its place in the cell, and a bonded neighbour is any atom within about 1.3 times the sum of the covalent radii, which at a saddle can be a mere contact. Energies count from the surface before the step, with any arriving gas far away. An imaginary wavenumber is from DFT's curvature along a direction that the optimiser's model gave, so its size is a lower limit. Bader's charges are left out where their basins were doubtful, and on a slab with covalent bonds between like atoms, where their signs can mislead. Löwdin's are on another scale, and are too positive by the electrons that their orbitals miss, as their mean shows. Atoms' moments are Hirshfeld's. A slab's gap and edges are those of the whole thin slab at its k-points, surface states and underside included, so they aren't the material's own. Those points omit Γ, so they can overstate even the slab's gap, and serve only to compare states. The dipole is the whole cell's, and is positive where its positive end is on top.", "in_order": [{"state": "the surface before the step", "is": "a minimum", "energy_eV": 0.0, "bonded_neighbours_Å": {"Si12": "Si24 2.35, Si28 2.35, Si11 2.36, Sb145 2.59", "Sb145": "Si11 2.57, Si12 2.59"}, "loewdin_charges_e": {"Si12": 0.0, "Sb145": 0.16, "mean of all atoms": 0.04}, "moments_muB": {"cell": 1.0, "Sb145": 0.78}, "gap_eV": {"r²SCAN+rVV10": 0.6, "HSE06-D3(BJ)": 0.98}, "band_edges_from_the_vacuum_eV": {"r²SCAN+rVV10": {"highest_filled": -5.22, "lowest_empty": -4.62}, "HSE06-D3(BJ)": {"highest_filled": -5.39, "lowest_empty": -4.41}}, "dipole_e_Å": -0.18}, {"state": "the path's start", "is": "a minimum", "energy_eV": 0.0}, {"state": "saddle 1", "is": "a saddle", "energy_eV": 0.3, "imaginary_wavenumber_per_cm": 33, "bonded_neighbours_Å": {"Si12": "Si28 2.31, Si11 2.35, Si24 2.35, Sb145 2.61", "Sb145": "Si12 2.61, Si11 2.68, Si16 2.96"}, "loewdin_charges_e": {"Si12": 0.01, "Sb145": 0.15, "mean of all atoms": 0.04}, "moments_muB": {"cell": 1.0, "Sb145": 0.18, "Si4": 0.17, "Si16": 0.14}, "gap_eV": {"r²SCAN+rVV10": 0.25, "HSE06-D3(BJ)": 0.45}, "dipole_e_Å": -0.17, "other_bonds_since_the_reactants": "Si16–Sb145 formed"}, {"state": "intermediate 1", "is": "a minimum", "energy_eV": 0.24, "other_bonds_since_the_reactants": "Si16–Sb145 formed"}, {"state": "saddle 2", "is": "a saddle", "energy_eV": 0.34, "imaginary_wavenumber_per_cm": 42, "bonded_neighbours_Å": {"Si12": "Si28 2.32, Si11 2.34, Si24 2.39, Sb145 2.65", "Sb145": "Si12 2.65, Si16 2.69"}, "loewdin_charges_e": {"Si12": 0.01, "Sb145": 0.12, "mean of all atoms": 0.04}, "moments_muB": {"cell": 1.0, "Si15": 0.47, "Sb145": -0.43, "Si11": 0.4}, "gap_eV": {"r²SCAN+rVV10": 0.49, "HSE06-D3(BJ)": 0.81}, "dipole_e_Å": -0.19, "other_bonds_since_the_reactants": "Si16–Sb145 formed, and Si11–Sb145 parted"}, {"state": "intermediate 2", "is": "a minimum", "energy_eV": 0.19, "other_bonds_since_the_reactants": "Si16–Sb145 and Si28–Sb145 formed, and Si11–Sb145 parted"}, {"state": "saddle 3", "is": "a saddle", "energy_eV": 0.22, "imaginary_wavenumber_per_cm": 147, "bonded_neighbours_Å": {"Si12": "Si11 2.36, Si24 2.39, Si28 2.40, Sb145 2.62", "Sb145": "Si16 2.61, Si12 2.62, Si28 2.80"}, "loewdin_charges_e": {"Si12": 0.03, "Sb145": 0.14, "mean of all atoms": 0.04}, "moments_muB": {"cell": 1.0, "Si15": 0.55, "Si11": -0.41, "Sb145": 0.31, "Si16": 0.12}, "gap_eV": {"r²SCAN+rVV10": 0.2, "HSE06-D3(BJ)": 0.48}, "dipole_e_Å": -0.17, "other_bonds_since_the_reactants": "Si16–Sb145 and Si28–Sb145 formed, and Si11–Sb145 parted"}, {"state": "intermediate 3", "is": "a minimum", "energy_eV": 0.03, "other_bonds_since_the_reactants": "Si16–Sb145 and Si28–Sb145 formed, and Si11–Sb145 parted"}, {"state": "saddle 4", "is": "a saddle", "energy_eV": 1.24, "imaginary_wavenumber_per_cm": 80, "bonded_neighbours_Å": {"Si12": "Si11 2.29, Si24 2.45, Sb145 2.45", "Sb145": "Si12 2.45, Si28 2.65, Si24 2.98"}, "loewdin_charges_e": {"Si12": 0.18, "Sb145": 0.21, "mean of all atoms": 0.04}, "moments_muB": {"cell": 1.0, "Sb145": 0.24, "Si12": 0.21}, "gap_eV": {"r²SCAN+rVV10": 0.33, "HSE06-D3(BJ)": 0.59}, "dipole_e_Å": -0.26, "other_bonds_since_the_reactants": "Si24–Sb145 and Si28–Sb145 formed, and Si11–Sb145 and Si12–Si28 parted"}, {"state": "intermediate 4", "is": "a minimum", "energy_eV": 1.01, "other_bonds_since_the_reactants": "Si8–Si12, Si24–Sb145 and Si28–Sb145 formed, and Si11–Sb145 and Si12–Si28 parted"}, {"state": "saddle 5", "is": "a saddle", "energy_eV": 1.16, "imaginary_wavenumber_per_cm": 65, "bonded_neighbours_Å": {"Si12": "Si11 2.30, Si8 2.88, Sb145 2.60", "Sb145": "Si28 2.59, Si12 2.60, Si24 2.62"}, "loewdin_charges_e": {"Si12": 0.01, "Sb145": 0.15, "mean of all atoms": 0.04}, "moments_muB": {"cell": 1.0, "Si8": 0.28, "Si11": 0.22}, "gap_eV": {"r²SCAN+rVV10": 0.39, "HSE06-D3(BJ)": 0.66}, "dipole_e_Å": -0.28, "other_bonds_since_the_reactants": "Si8–Si12, Si24–Sb145 and Si28–Sb145 formed, and Si11–Sb145, Si12–Si24 and Si12–Si28 parted"}, {"state": "the path's end", "is": "a minimum", "energy_eV": -0.29, "bonded_neighbours_Å": {"Si12": "Si11 2.36, Si7 2.37, Si23 2.42", "Sb145": "Si24 2.59, Si28 2.60, Si11 2.65"}, "loewdin_charges_e": {"Si12": 0.0, "Sb145": 0.12, "mean of all atoms": 0.04}, "moments_muB": {"cell": 1.0, "Si8": 0.57}, "gap_eV": {"r²SCAN+rVV10": 0.62, "HSE06-D3(BJ)": 0.99}, "dipole_e_Å": -0.24, "other_bonds_since_the_reactants": "Si7–Si12, Si12–Si23, Si24–Sb145 and Si28–Sb145 formed, and Si12–Si24, Si12–Si28 and Si12–Sb145 parted"}]}, "structures": {"about": "Positions in Å of the reacting groups and the atoms that hold them, with the vacuum along +z. The slab is periodic in its plane, so two bonded atoms may be printed a cell apart. The minima and saddles are r²SCAN+rVV10's.", "the path's start": "Si7 8.73 3.79 14.55; Si8 10.95 3.85 15.27; Si11 8.51 7.69 14.89; Si12 10.87 7.69 14.86; Si16 10.95 11.53 15.26; Si23 7.79 5.77 13.76; Si24 11.42 5.66 13.80; Si28 11.42 9.71 13.79; Sb145 9.70 7.69 17.17", "saddle 1": "Si7 8.73 3.86 14.59; Si8 10.95 3.82 15.29; Si11 8.55 7.90 14.93; Si12 10.88 7.75 14.77; Si16 10.76 11.27 15.14; Si23 7.80 5.87 13.90; Si24 11.44 5.66 13.86; Si28 11.42 9.65 13.56; Sb145 10.01 9.00 16.89", "saddle 2": "Si7 8.73 3.84 14.57; Si8 10.94 3.85 15.27; Si11 8.54 7.82 14.87; Si12 10.88 7.82 14.88; Si16 10.73 11.29 14.97; Si23 7.77 5.83 13.86; Si24 11.45 5.72 13.90; Si28 11.39 9.61 13.49; Sb145 10.48 9.46 16.93", "saddle 3": "Si7 8.71 3.83 14.56; Si8 10.93 3.86 15.27; Si11 8.38 7.70 15.02; Si12 10.73 7.78 14.94; Si16 10.73 11.41 14.97; Si23 7.78 5.81 13.77; Si24 11.43 5.75 13.89; Si28 11.43 9.61 13.57; Sb145 12.05 9.59 16.30", "saddle 4": "Si7 8.69 3.86 14.53; Si8 10.90 3.83 15.28; Si11 7.82 7.66 15.31; Si12 10.08 7.31 15.13; Si16 10.91 11.54 15.24; Si23 7.72 5.85 13.76; Si24 11.36 5.66 13.86; Si28 11.50 9.74 13.82; Sb145 12.42 7.90 15.50", "saddle 5": "Si7 8.55 3.82 14.45; Si8 10.75 4.00 15.10; Si11 8.22 7.54 15.04; Si12 9.93 6.53 16.21; Si16 10.96 11.55 15.23; Si23 7.61 5.79 13.72; Si24 11.46 5.82 13.77; Si28 11.49 9.71 13.81; Sb145 12.07 7.76 15.42", "the path's end": "Si7 8.44 3.97 15.01; Si8 10.81 3.87 14.91; Si11 8.48 7.49 15.06; Si12 7.13 5.74 15.89; Si16 10.93 11.53 15.20; Si23 7.73 5.75 13.54; Si24 11.50 5.76 13.74; Si28 11.43 9.69 13.80; Sb145 11.09 7.69 15.43"}, "notes_on_the_results": {"doubts": ["The program warned of the electronic state or energy of intermediate 2 (changed order)."]}, "run_times": ["relaxations with the learned potential PET-MAD and D3(BJ), 5 runs (145 atoms): 83 to 167 s each on 8 vCPUs (AMD EPYC, Intel Xeon).", "r²SCAN+rVV10 relaxation in our DFT code, with the learned potential PET-MAD choosing the steps, 10 runs (145 atoms): 175 to 426 s each on 16 vCPUs (AMD EPYC).", "r²SCAN+rVV10 single point in our DFT code, with a search for lower electronic states, 21 runs (145 atoms): 110 to 623 s each on 16 vCPUs (AMD EPYC, Intel Xeon).", "search for the step's paths with the learned potential PET-MAD and D3(BJ) (145 atoms): 4,572 s on 16 vCPUs (Intel Xeon).", "r²SCAN+rVV10 search for saddles and their ends in our DFT code, with the learned potential PET-MAD choosing the steps, 4 runs (145 atoms): 4,151 to 50,410 s each on 16 vCPUs (AMD EPYC).", "rev-vdW-DF2 single point in our DFT code, with a search for lower electronic states (145 atoms): 242 s on 16 vCPUs (AMD EPYC).", "RPBE single point in our DFT code, with a search for lower electronic states (145 atoms): 120 s on 16 vCPUs (AMD EPYC).", "HSE06-D3(BJ) single point in our DFT code, with a search for lower electronic states (145 atoms): 18 s on one H200.", "rev-vdW-DF2 single points on 6 structures in our DFT code, with a search for lower electronic states (145 atoms): 854 s on 16 vCPUs (AMD EPYC).", "RPBE single points on 6 structures in our DFT code, with a search for lower electronic states (145 atoms): 817 s on 16 vCPUs (AMD EPYC).", "HSE06-D3(BJ) single points on 6 structures in our DFT code, with a search for lower electronic states (145 atoms): 134 s on one H100.", "r²SCAN+rVV10 force constants by finite differences in our DFT code, 7 runs (145 atoms): 742 to 1,430 s each on 16 vCPUs (AMD EPYC, Intel Xeon)."]}